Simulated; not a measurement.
{"formula": "BaSrPtGe", "space_group": "R3m", "property": "Bader charges", "method": {"name": "r²SCAN+rVV10, with Bader's analysis of the density", "program": "our DFT code", "known_error": "In our tests on over 100 crystals, our DFT code's and VASP's mean charges of an element differed by 0.01 e in the median, and by about 0.3 e at most, in perchlorates, where our DFT code's match a calculation with all the electrons."}, "notes": ["A Bader charge is not an oxidation state: in a salt it's usually smaller, and in an alloy it also counts how the atoms share the space.", "Our own script averages the atoms' charges, and gives any maximum of the density on a bond between two like atoms of a non-metal or metalloid to those atoms.", "Electrons between the atoms, as in an electride, count as an atom's unless the density has a maximum there.", "The values leave out spin–orbit coupling."], "structure": {"cell": {"a": 4.424, "c": 25.242}, "sites": [["Ba", "3a", 0, 0, 0], ["Sr", "3a", 0, 0, 0.1616], ["Pt", "3a", 0, 0, 0.7507], ["Ge", "3a", 0, 0, 0.4182]], "relaxed_in": "r²SCAN+rVV10", "starting_structure": "a calculated one from the Alexandria database"}, "values": {"mean_charges_e": {"Ba": 1.01, "Sr": 0.98, "Pt": -1.39, "Ge": -0.6}, "mean_basin_volumes_Å3": {"Ba": 41.3, "Sr": 40.2, "Pt": 31.3, "Ge": 29.7}}, "ground_state": {"method": "r²SCAN+rVV10", "program": "our DFT code", "energy_above_hull_meV_per_atom": 101, "magnetic_order": "none"}, "run_times": {"this_property": ["Our DFT code, r²SCAN+rVV10 single point with Bader charges (4 atoms, 1,728 k-points): 45 s on 4 vCPUs (AMD EPYC)."]}}